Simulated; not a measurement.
{"formula": "Cm5Ru2O12", "space_group": "C2/m", "property": "Mössbauer parameters", "of": {"nucleus": "99Ru"}, "method": {"name": "r²SCAN", "program": "dft", "known_error": "In our tests its isomer shifts missed 11 measured ones by 0.06 mm/s on average, of a range of 1.9."}, "notes": ["The parameters are for atoms at rest. Velocities are for the γ ray of 89.4 keV. The coupling is eQVzz, for the excited level's tabulated quadrupole moment Q of +231 mb (Stone, IAEA, INDC(NDS)-0833, 2021).", "The hyperfine field rests on the calculated magnetic order, leaves out its orbital and dipolar parts, which can be as large, and isn't given as a value. In our tests on two oxides, with parallel spins, it was 0.9 and 2.9 times the measured one.", "The isomer shift is against Ru metal, from the density at the nucleus by a straight line that is fitted to the measured shifts of 11 sites. Four of those are complex ions, which we calculated in salts of our own choice. We haven't compared this nucleus's calculated couplings with measured ones.", "Spin–orbit coupling is left out, which can move the gradients at and beside Cm. In our tests it moved some heavy elements' by next to nothing, and Bi's in Bi₂Se₃ by over half.", "The gradients are those of the magnetic state, whose order, uneven filling of the orbitals or slight distortion can give a site a gradient or an asymmetry that the structure's symmetry forbids.", "The gradient at Ru depends on how its open d shell is filled, which spin–orbit coupling, left out here, can change. In our tests on four salts of Fe with nearly degenerate d orbitals, the splittings were mostly 1.6 to 3 times too large.", "Where the asymmetry is near 1, the signs and Vzz's axis say little.", "The remaining notes are on the crystal's structure and ground state.", "Nearly all the compounds of Cm from which the hull is built are copies of like elements' compounds, so a missing competing phase is likelier than usual.", "The ground state's band edges weren't searched for again with spin–orbit coupling, so its gap with that may be too wide. The ground state's two gaps alone don't show whether spin–orbit coupling has inverted the bands.", "With spin–orbit coupling a gap in r²SCAN is usually too narrow, unless the bands are inverted, so it needn't be nearer the real one than the gap without.", "The magnetic orders were compared without spin–orbit coupling, which is strong on Ru, and can change which is lowest.", "r²SCAN can choose the wrong magnetic order, or give one to a crystal that really has none."], "caution": "The crystal's structure or ground state is in some doubt; see the notes after the results.", "structure": {"cell": {"a": 12.641, "b": 5.897, "c": 7.537, "beta": 107.41}, "sites": [["Cm", "2a", 0, 0, 0], ["Cm", "4i", 0.3061, 0, 0.1429], ["Cm", "4i", 0.3091, 0, 0.6671], ["Ru", "4h", 0, 0.2357, 0.5], ["O", "4i", 0.0005, 0, 0.6877], ["O", "4i", 0.5, 0, 0.3246], ["O", "8j", 0.1547, 0.2513, 0.0769], ["O", "8j", 0.1606, 0.2546, 0.58]], "relaxed_in": "r²SCAN", "starting_structure": "a guess, made by putting other elements into another crystal's structure, with its cell estimated from like compounds, by learned potentials and a fit to DFT's volumes"}, "values": {"sites": {"Ru": {"isomer_shift_mm_per_s": -0.16, "quadrupole_coupling_mm_per_s": -0.19, "Vzz_1e21_V_per_m2": -2.5, "asymmetry": 0.83, "Vzz_axis": "towards a neighbouring O", "contact_hyperfine_field_T": null}}}, "ground_state": {"method": "r²SCAN", "program": "dft", "energy_above_hull_meV_per_atom": 0, "magnetic_order": "antiferromagnetic"}, "notes_on_the_results": {"notes": ["At Ru the calculation gives a contact hyperfine field of size 38.8 T.", "By Löwdin's projections, Ru's d orbitals hold 6.14 electrons, and dxy + dx²−y² − (dxz + dyz)/2 − dz² is +0.19, with z along the axis of Vzz. These counts move charge from anions to cations, so they compare only between sites with like neighbours, and to about 0.03 electron. A positive imbalance makes Vzz more positive, but uneven p orbitals, which aren't counted, often outweigh it.", "The remaining notes are on the crystal's structure and ground state.", "Without a U, the gap in r²SCAN of a compound with moments on an open d shell can be several times too narrow."]}, "run_times": {"this_property": ["r²SCAN single point with electric field gradients (38 atoms, 100 k-points, spin-polarised): 3.5 min on 16 vCPUs (AMD EPYC).", "r²SCAN single point (38 atoms, 100 k-points, spin-polarised): 4.3 min on 16 vCPUs (AMD EPYC).", "Together these used 2.1 vCPU-hours."]}}